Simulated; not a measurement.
{"material": "amorphous SiO₂/largely crystalline HfO₂ with an oxide layer of 50% Be and 50% P, at 3.6×10¹⁴ cations/cm²", "family": "thinner and thicker dipole layers between amorphous silica and largely crystalline hafnia", "design": {"dopant": "P", "codopant": "Be", "share": 50, "cations": 4}, "added_cations_1e14_per_cm2": {"Be": 1.81, "P": 1.81}, "method": "Learned potentials made this structure. NEP89 quenched the two films, and PET-MAD relaxed them, and then, with every mass set to 25 u, melted the middle of the stack at 5000 K, held it at 3200 K for 4.5 ps, cooled it to 1400 K in 9 ps and then to 100 K, and relaxed it. r²SCAN at 500 eV (PAW, Γ point, dipole correction) then relaxed it for up to 12 steps, towards 0.12 eV/Å. Atoms tagged 0 stayed where the potentials put them, and those tagged 2 moved as one body. The undoped stacks' and crystalline oxides' values were calculated beforehand in the DFT code, with the same PAW files. A threshold shift is the vacuum step of a blank, which is the same stack with a layer of HfO₂, less this stack's. In trials with P alone, at eight cations a cell, no chain of bonds joined the silica to the hafnia in 3 of 16 cells. The shift of such a cell is that of two separate faces with the oxide between them, and not of a bonded gate stack. The blank's layer has as many cations as this one. What HSE06 adds to the blank is taken from a blank with eight. No cell was tested for whether bonds still join the silica to the hafnia.", "check_against_measurements": "At this dose the method failed its check. With La, Al and Y, mean shifts from the blank were 0.165 V off, where predicting no shift gives 0.166, though the three came out in the measured order. From the stack with no layer, which wasn't the check's zero, they were 0.05 V off. The measured values were interpolated or scaled from other doses, and the other elements and quantities are unchecked at this one. No measured shift was compared for Be. No measured shift was compared for P.", "limits": "There is no silicon channel, gate metal or fixed charge, and the layer was put at the interface by hand. The potentials have no explicit long-range electrostatics. PET-MAD's energies favour large dipoles more than r²SCAN's do, so it probably exaggerates differences between layers. The slab's free faces can set its gap. The melt's height is fixed by an assumed volume for each oxide, which the added thickness mostly repeats.", "note": "This is one small glass. Its step scatters from glass to glass by 0.6 to 1.2 V, depending on the layer, so only the mean of many is a prediction. A state's shares are as the DFT code divides it among the atoms, and another division would give other shares.", "zero_of_the_shifts": "The blank only adds HfO₂ to HfO₂, which should shift nothing, yet its vacuum step lies 0.21 ± 0.05 V from that of the stack with no layer, for an unknown cause. So the zero of these shifts is unsure by about that much, and those from the blank were mostly more negative than the measured ones. This layer's mean shift is negative from the blank and positive from the stack with no layer, so the calculation doesn't show which way it moves a threshold.", "threshold_shift_of_all_cells_V": {"mean": -0.17, "standard_error": 0.089, "cells": 127, "mean_from_the_stack_with_no_layer": 0.041}, "r2SCAN": {"vacuum_step_hafnia_less_silica_eV": -1.3, "slab_gap_eV": 4.056, "highest_filled_state_shares": {"O": 0.95, "Si": 0.0, "Hf": 0.05, "P": 0.0, "Be": 0.0}, "lowest_empty_state_shares": {"O": 0.39, "Si": 0.0, "Hf": 0.6, "P": 0.0, "Be": 0.0}, "threshold_shift_V": -0.566, "largest_force_left_eV_per_angstrom": 0.089, "dopants": {"Be": {"effective_coordination_number": 2.93, "oxygen_bond_angstrom": 1.549, "share_of_its_oxygens_on_Si": 0.5, "share_of_its_oxygens_on_Hf": 0.0}, "P": {"effective_coordination_number": 3.97, "oxygen_bond_angstrom": 1.54, "share_of_its_oxygens_on_Si": 0.0, "share_of_its_oxygens_on_Hf": 0.62}}, "Si_O_Si_bridges": 44, "oxygens_on_one_Si": 8, "O_O_bonds": 0}, "structure_from_the_learned_potentials": {"cell_angstrom": [10.5, 10.5, 28.0], "elements": "O Si O O Si Si O O O O O Si O Si O Si O O Si O O O O Si Si O Si O Si O Si O O O Si Si O O Si O O O Si O Si O Si Si Si O O O Si Si O O O Si O O O O O O O Si O O O O O O O O O Hf Hf O O O O O O O O Hf O O O O O O O Hf O O O O O O Hf Hf O O O O Hf O Hf Hf O O O Hf Hf O O O O Hf O O O Hf O Hf O O O Hf Hf Hf O Hf O Hf O Hf Hf Hf Hf O O Hf O P Be P O O O O Be O O", "tags": "10000011001001100010110110111100101010111001000100110000111000100000101021221112222212211222121221111221111112211112122111212222222222111122111111111111111", "positions_angstrom": [[8.335, 9.432, 9.843], [5.124, 1.172, 6.418], [5.323, 3.706, 8.756], [8.865, 1.651, 6.121], [7.66, 2.62, 6.64], [10.136, 1.412, 7.091], [10.219, 1.997, 13.633], [4.112, 0.737, 10.071], [8.237, 4.099, 6.388], [4.528, 6.225, 8.762], [9.122, 5.404, 12.468], [8.641, 9.618, 8.248], [7.549, 8.554, 5.397], [8.83, 6.472, 15.549], [2.082, 2.86, 12.272], [0.167, 6.698, 8.782], [8.772, 8.165, 7.546], [3.753, 8.69, 9.223], [3.1, 10.104, 9.591], [9.89, 0.076, 7.97], [9.658, 4.094, 10.268], [4.194, 0.865, 12.52], [0.75, 8.021, 7.986], [7.884, 8.685, 13.798], [2.95, 10.211, 12.519], [2.434, 0.303, 8.282], [7.138, 8.89, 10.828], [7.694, 8.267, 12.222], [2.161, 3.999, 10.979], [3.527, 4.511, 10.329], [5.025, 7.752, 8.807], [9.002, 6.321, 5.578], [6.15, 1.991, 10.563], [10.246, 2.674, 8.12], [0.746, 1.716, 12.45], [6.013, 2.256, 8.953], [6.514, 8.488, 14.711], [3.163, 4.462, 7.359], [0.01, 2.832, 9.739], [1.176, 5.122, 11.57], [6.17, 10.064, 11.384], [3.552, 1.296, 6.038], [1.809, 5.321, 7.057], [3.529, 9.048, 13.455], [9.44, 5.14, 6.606], [1.423, 5.681, 8.61], [2.34, 0.419, 6.672], [10.08, 5.374, 11.227], [8.935, 7.883, 5.938], [7.305, 10.165, 7.524], [2.403, 9.758, 11.024], [1.584, 0.436, 13.02], [4.047, 4.688, 8.751], [1.264, 8.144, 6.437], [5.156, 1.198, 8.056], [0.493, 4.634, 6.336], [6.206, 7.906, 9.926], [5.21, 0.834, 11.227], [0.006, 1.693, 10.973], [9.471, 5.82, 8.084], [0.996, 1.225, 6.267], [10.416, 8.448, 5.533], [8.561, 10.129, 13.965], [2.024, 6.709, 6.19], [6.22, 2.295, 5.928], [6.49, 9.203, 6.476], [7.465, 2.416, 8.244], [5.609, 8.139, 7.331], [10.172, 6.769, 10.321], [2.268, 9.375, 6.15], [1.592, 3.148, 9.737], [5.518, 10.246, 5.741], [4.441, 5.084, 22.553], [0.134, 5.049, 18.91], [6.925, 10.333, 20.786], [8.4, 3.334, 22.173], [9.172, 6.448, 18.506], [5.666, 8.683, 18.894], [8.314, 5.072, 15.009], [1.676, 3.33, 20.787], [4.443, 8.582, 22.55], [6.922, 3.334, 20.79], [9.648, 3.342, 20.585], [4.444, 1.583, 22.55], [0.439, 1.424, 18.987], [5.81, 5.084, 21.08], [4.401, 10.335, 20.593], [8.116, 2.081, 15.665], [4.938, 7.633, 16.623], [1.676, 6.83, 20.789], [2.001, 1.578, 22.6], [9.695, 1.586, 22.539], [8.262, 8.354, 18.567], [0.562, 5.081, 21.072], [0.26, 2.658, 16.53], [7.255, 8.585, 22.601], [2.0, 5.078, 22.602], [5.858, 1.423, 18.98], [0.34, 8.866, 18.945], [8.053, 10.161, 16.771], [4.507, 0.036, 18.495], [0.565, 8.579, 21.07], [4.397, 6.836, 20.594], [8.466, 1.654, 18.424], [5.4, 5.429, 15.19], [0.086, 10.419, 16.768], [4.448, 7.658, 14.555], [2.258, 2.457, 14.882], [6.449, 4.931, 16.936], [0.566, 1.58, 21.069], [7.256, 1.582, 22.6], [2.71, 6.997, 15.178], [0.858, 4.576, 14.995], [9.824, 3.155, 18.434], [6.858, 1.51, 17.124], [2.001, 8.582, 22.6], [3.069, 9.012, 18.404], [6.924, 6.833, 20.791], [1.678, 10.331, 20.784], [1.578, 10.369, 18.123], [5.864, 3.148, 16.778], [10.118, 6.562, 16.61], [9.694, 5.086, 22.546], [9.239, 10.126, 18.471], [9.696, 8.582, 22.541], [8.401, 6.832, 22.174], [4.396, 3.339, 20.595], [9.648, 6.834, 20.585], [7.254, 5.083, 22.603], [3.146, 3.329, 22.179], [8.402, 10.332, 22.171], [5.813, 1.583, 21.079], [9.651, 10.334, 20.585], [3.148, 10.33, 22.176], [8.27, 4.64, 18.074], [1.632, 5.99, 16.384], [3.024, 1.123, 17.876], [4.145, 7.163, 18.48], [3.148, 6.829, 22.179], [5.814, 8.584, 21.078], [6.698, 8.658, 17.042], [2.452, 6.393, 18.079], [2.305, 4.08, 16.836], [9.493, 0.893, 15.168], [5.565, 10.42, 16.785], [5.276, 4.974, 13.69], [8.092, 4.906, 13.453], [1.432, 3.38, 15.779], [6.602, 4.522, 13.122], [7.684, 6.796, 16.724], [8.967, 7.637, 14.47], [4.792, 6.312, 13.068], [3.004, 2.988, 13.621], [4.209, 3.897, 13.527], [5.531, 5.588, 18.545]]}, "structure_after_r2SCAN": {"cell_angstrom": [10.5, 10.5, 28.0], "elements": "O Si O O Si Si O O O O O Si O Si O Si O O Si O O O O Si Si O Si O Si O Si O O O Si Si O O Si O O O Si O Si O Si Si Si O O O Si Si O O O Si O O O O O O O Si O O O O O O O O O Hf Hf O O O O O O O O Hf O O O O O O O Hf O O O O O O Hf Hf O O O O Hf O Hf Hf O O O Hf Hf O O O O Hf O O O Hf O Hf O O O Hf Hf Hf O Hf O Hf O Hf Hf Hf Hf O O Hf O P Be P O O O O Be O O", "tags": "10000011001001100010110110111100101010111001000100110000111000100000101021221112222212211222121221111221111112211112122111212222222222111122111111111111111", "positions_angstrom": [[8.327, 9.495, 9.832], [5.124, 1.172, 6.418], [5.323, 3.706, 8.756], [8.865, 1.651, 6.121], [7.66, 2.62, 6.64], [10.136, 1.412, 7.091], [10.196, 2.243, 13.437], [4.143, 0.701, 10.051], [8.237, 4.099, 6.388], [4.528, 6.225, 8.762], [9.121, 5.491, 12.436], [8.641, 9.618, 8.248], [7.549, 8.554, 5.397], [8.809, 6.763, 15.334], [2.096, 2.916, 12.184], [0.167, 6.698, 8.782], [8.772, 8.165, 7.546], [3.753, 8.69, 9.223], [3.097, 10.103, 9.577], [9.89, 0.076, 7.97], [9.689, 4.124, 10.273], [4.158, 0.973, 12.479], [0.75, 8.021, 7.986], [7.898, 8.903, 13.595], [2.904, 10.326, 12.462], [2.434, 0.303, 8.282], [7.117, 8.936, 10.769], [7.71, 8.276, 12.108], [2.162, 4.071, 10.932], [3.555, 4.54, 10.331], [5.025, 7.752, 8.807], [9.002, 6.321, 5.578], [6.152, 2.005, 10.561], [10.246, 2.674, 8.12], [0.755, 1.806, 12.346], [6.013, 2.256, 8.953], [6.523, 8.733, 14.498], [3.163, 4.462, 7.359], [0.031, 2.872, 9.707], [1.193, 5.193, 11.541], [6.15, 10.08, 11.396], [3.552, 1.296, 6.038], [1.809, 5.321, 7.057], [3.511, 9.163, 13.354], [9.44, 5.14, 6.606], [1.423, 5.681, 8.61], [2.34, 0.419, 6.672], [10.091, 5.424, 11.214], [8.935, 7.883, 5.938], [7.305, 10.165, 7.524], [2.337, 9.848, 10.988], [1.549, 0.544, 13.0], [4.047, 4.688, 8.751], [1.264, 8.144, 6.437], [5.156, 1.198, 8.056], [0.493, 4.634, 6.336], [6.212, 7.93, 9.893], [5.206, 0.861, 11.224], [0.055, 1.686, 10.866], [9.471, 5.82, 8.084], [0.996, 1.225, 6.267], [10.416, 8.448, 5.533], [8.535, 10.368, 13.659], [2.024, 6.709, 6.19], [6.22, 2.295, 5.928], [6.49, 9.203, 6.476], [7.465, 2.416, 8.244], [5.609, 8.139, 7.331], [10.17, 6.814, 10.306], [2.268, 9.375, 6.15], [1.602, 3.229, 9.683], [5.518, 10.246, 5.741], [4.354, 5.522, 22.239], [0.062, 5.483, 18.617], [6.838, 10.771, 20.471], [8.313, 3.772, 21.858], [9.112, 6.897, 18.237], [5.582, 9.093, 18.587], [8.215, 5.358, 14.893], [1.588, 3.768, 20.472], [4.356, 9.02, 22.236], [6.835, 3.772, 20.476], [9.56, 3.78, 20.271], [4.356, 2.021, 22.236], [0.332, 1.83, 18.671], [5.723, 5.522, 20.766], [4.313, 10.773, 20.279], [7.87, 2.373, 15.177], [4.986, 7.828, 16.38], [1.588, 7.268, 20.475], [1.914, 2.016, 22.286], [9.608, 2.023, 22.224], [8.175, 8.805, 18.278], [0.475, 5.519, 20.758], [0.007, 2.969, 16.182], [7.168, 9.022, 22.287], [1.913, 5.516, 22.288], [5.78, 1.815, 18.649], [0.237, 9.259, 18.648], [7.984, 10.569, 16.455], [4.436, 0.43, 18.179], [0.478, 9.017, 20.755], [4.31, 7.274, 20.28], [8.38, 2.107, 18.007], [5.376, 5.731, 14.909], [0.005, 10.772, 16.481], [4.484, 7.744, 14.328], [2.191, 2.669, 14.782], [6.385, 5.379, 16.742], [0.478, 2.018, 20.754], [7.169, 2.02, 22.286], [2.759, 7.105, 14.974], [0.871, 4.833, 14.711], [9.744, 3.588, 18.14], [6.73, 1.921, 16.755], [1.914, 9.019, 22.286], [2.995, 9.376, 18.056], [6.837, 7.271, 20.476], [1.591, 10.769, 20.469], [1.498, 10.745, 17.829], [5.801, 3.606, 16.533], [10.106, 6.869, 16.362], [9.606, 5.524, 22.232], [9.152, 10.577, 18.17], [9.608, 9.02, 22.227], [8.314, 7.27, 21.859], [4.308, 3.777, 20.281], [9.561, 7.272, 20.27], [7.166, 5.521, 22.289], [3.059, 3.767, 21.865], [8.314, 10.77, 21.856], [5.725, 2.021, 20.764], [9.564, 10.772, 20.27], [3.06, 10.767, 21.862], [8.198, 5.073, 17.84], [1.582, 6.218, 16.178], [2.934, 1.501, 17.586], [4.076, 7.544, 18.208], [3.06, 7.267, 21.865], [5.726, 9.022, 20.764], [6.647, 9.048, 16.75], [2.432, 6.668, 17.836], [2.035, 4.274, 16.743], [9.329, 1.195, 14.914], [5.476, 10.779, 16.457], [5.247, 5.135, 13.449], [8.044, 5.017, 13.364], [1.288, 3.623, 15.559], [6.58, 4.637, 12.952], [7.684, 7.191, 16.49], [9.018, 7.915, 14.27], [4.756, 6.43, 12.755], [2.982, 3.133, 13.535], [4.186, 4.043, 13.398], [5.486, 5.966, 18.389]]}, "run_times": ["melt and quench of 2 cells with the learned potential PET-MAD, 64 runs (155 atoms): 3,953 to 5,178 s each on 4 vCPUs (AMD EPYC).", "r²SCAN relaxation, 128 runs (155 atoms): 99 to 904 s each on 16 vCPUs (AMD EPYC, Intel Xeon).", "HSE06 single point, 3 runs (155 atoms): 358 to 512 s each on 16 vCPUs (AMD EPYC)."]}